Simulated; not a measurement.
{"formula": "VPt2", "space_group": "Immm", "property": "electric field gradients and quadrupole couplings", "method": {"name": "r²SCAN", "program": "dft", "known_error": "In our tests on 74 crystals, none a known magnet or with a U, 83 quadrupole couplings lay typically 10% from the measured ones, but small ones can be far off, and in four salts with nearly degenerate d orbitals Fe's Mössbauer splittings were mostly 1.6 to 3 times too large."}, "notes": ["The gradients are for atoms at rest. Vzz is the tensor's principal value of largest size. A coupling is the size of eQVzz/h, for the isotope's tabulated quadrupole moment Q (Stone, IAEA, INDC(NDS)-0833, 2021).", "Spin–orbit coupling is left out, which can move the gradients at and beside Pt. In our tests it moved some heavy elements' by next to nothing, and Bi's in Bi₂Se₃ by over half.", "The gradients are those of the magnetic state, whose order, uneven filling of the orbitals or slight distortion can give a site a gradient or an asymmetry that the structure's symmetry forbids. Where it makes a site's atoms differ, the largest is given. An NQR line leaves out the hyperfine field of that order, which would split it."], "caution": "The crystal's structure or ground state is in some doubt; see the notes after the results.", "structure": {"cell": {"a": 2.728, "b": 3.827, "c": 8.36}, "sites": [["V", "2a", 0, 0, 0], ["Pt", "4i", 0, 0, 0.3382]], "relaxed_in": "r²SCAN", "starting_structure": "a measured one from the Crystallography Open Database"}, "values": {"sites": {"V": {"Vzz_1e21_V_per_m2": 3.01, "asymmetry": 0.53, "Vzz_axis": "along c (towards a neighbouring Pt)", "isotope": "51V", "quadrupole_coupling_size_MHz": 3.79, "highest_NQR_line_MHz": 0.787}, "Pt": {"Vzz_1e21_V_per_m2": null}}}, "ground_state": {"method": "r²SCAN", "program": "dft", "energy_above_hull_meV_per_atom": 0, "magnetic_order": "antiferromagnetic"}, "notes_on_the_results": {"notes": ["In 10²¹ V/m², Vzz comes out as +9.17 (asymmetry 0.48) at Pt. That isn't given as a value, since it's what is left of large parts that cancel, on which our codes have disagreed.", "By Löwdin's projections, V's d orbitals hold 3.83 electrons, and dxy + dx²−y² − (dxz + dyz)/2 − dz² is +0.21, with z along the axis of Vzz. These counts move charge from anions to cations, so they compare only between sites with like neighbours, and to about 0.03 electron. A positive imbalance makes Vzz more positive, but uneven p orbitals, which aren't counted, often outweigh it.", "The remaining notes are on the crystal's structure and ground state.", "Only some starts reach its moments, and DFT often gives such a metal moments that the real one lacks, so this one's may not be real."]}, "run_times": {"this_property": ["r²SCAN single point with electric field gradients, 2 runs (6 atoms, spin-polarised): 42 s (2,304 k-points) and 95 s (4,500 k-points) on 16 vCPUs (AMD EPYC).", "r²SCAN single point (6 atoms, 972 k-points, spin-polarised): 27 s on 16 vCPUs (AMD EPYC).", "Together these used 44 vCPU-minutes."]}}